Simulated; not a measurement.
{"formula": "BeAl2S4", "space_group": "I-4", "property": "refractive index and optical absorption", "method": {"name": "r²SCAN by independent particles, moved to HSE06's gap, without excitons, local fields, phonons or spin–orbit coupling", "program": "dft", "known_error": "In our tests on 54 crystals with direct gaps over 1.2 eV, it missed the refractive index measured below the gap by 3% on average, while Abbe numbers were about a quarter too high, and absorption near the edge was often only half the measured."}, "notes": ["The onsets share the error of HSE06's gap. In our tests on 150 semiconductors to which it gave 1 to 4 eV, HSE06 missed the measured gap by 0.3 eV on average, and was up to about 1 eV too narrow in ionic ones.", "The remaining notes are on the crystal's structure and ground state.", "The gap in r²SCAN is typically 20 to 30% too narrow, by our tests."], "values": {"refractive_index_at_long_wavelengths": 2.19, "electronic_permittivity": 4.78, "refractive_index_at_589_nm": 2.25, "birefringence_at_long_wavelengths": 0.001, "birefringence_at_589_nm": 0.002, "abbe_number": 26, "onset_of_direct_absorption_at_1_per_μm_eV": 4.53, "onset_above_band_gap_eV": 0.6, "onset_of_direct_absorption_at_10_per_μm_eV": 5.45, "direct_absorption_at_589_nm_per_μm": 0, "efficiency_of_an_ideal_solar_cell_0.5_μm_thick_by_direct_absorption_percent": 0.0}, "structure": {"cell": {"a": 5.099, "c": 10.307}, "sites": [["Be", "2a", 0, 0, 0], ["Al", "2b", 0, 0, 0.5], ["Al", "2c", 0, 0.5, 0.25], ["S", "8g", 0.2347, 0.2435, 0.8772]], "relaxed_in": "r²SCAN", "starting_structure": "a calculated one from the Open Quantum Materials Database"}, "ground_state": {"method": "r²SCAN", "program": "dft", "energy_above_hull_meV_per_atom": 8, "magnetic_order": "none"}, "notes_on_the_results": {"notes": ["Every transition is moved up by 0.54 eV, which makes the least direct gap 3.96 eV, as in HSE06. The band gap in HSE06 is 3.93 eV, and without phonons nothing is absorbed between the two.", "The transition across r²SCAN's least direct gap, at Γ, is weak: its Kane energy 2|p|²/m is 0.01 eV, as a mean over polarisations (0.02 across c and 0.00 along c). That is summed over the 2 transitions within about 0.03 eV of the lowest. The first transition at that point whose mean Kane energy is 1 eV or more lies 1.02 eV higher.", "Direct absorption that is under 1 per μm, but can still matter in a thick piece, begins at the least direct gap of 3.96 eV.", "Some polarisation reaches 1 per μm at 4.48 eV, and at 4.81 eV all of them do, a spread of 0.33 eV. By axis, it is first reached at 4.81 eV across c and 4.48 eV along c.", "Up to 11 eV, the mean ε₂, smoothed by 0.1 eV, has a peak of 13 at 7.6 eV.", "The remaining notes are on the crystal's structure and ground state.", "The crystal lies 8 meV per atom above another structure of this formula, one from OQMD in space group I-42m."]}, "run_times": {"this_property": ["HSE06 single point with band energies (7 atoms, 4×4×4 k-mesh, bands at 2 k-points): 14 s on 16 vCPUs (Intel Xeon).", "r²SCAN single point with independent-particle optics (7 atoms, 128 k-points, 43 bands, k·p interpolation between the k-points): 17 s on 4 vCPUs (Intel Xeon).", "r²SCAN single point with independent-particle optics (7 atoms, 128 k-points, 1 k-point for the optics, 14 empty bands): 21 s on 4 vCPUs (Intel Xeon).", "Together these used 6.3 vCPU-minutes."]}}